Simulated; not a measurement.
{"material": "amorphous SiO₂/largely crystalline HfO₂ with an oxide layer of 50% Al and 50% Ca, at 3.6×10¹⁴ cations/cm²", "family": "thinner and thicker dipole layers between amorphous silica and largely crystalline hafnia", "design": {"dopant": "Al", "codopant": "Ca", "share": 50, "cations": 4}, "added_cations_1e14_per_cm2": {"Al": 1.81, "Ca": 1.81}, "method": "Learned potentials made this structure. NEP89 quenched the two films, and PET-MAD relaxed them, and then, with every mass set to 25 u, melted the middle of the stack at 5000 K, held it at 3200 K for 4.5 ps, cooled it to 1400 K in 9 ps and then to 100 K, and relaxed it. r²SCAN at 500 eV (PAW, Γ point, dipole correction) then relaxed it for up to 12 steps, towards 0.12 eV/Å. Atoms tagged 0 stayed where the potentials put them, and those tagged 2 moved as one body. The undoped stacks' and crystalline oxides' values were calculated beforehand in the DFT code, with the same PAW files. A threshold shift is the vacuum step of a blank, which is the same stack with a layer of HfO₂, less this stack's. The blank's layer has as many cations as this one. What HSE06 adds to the blank is taken from a blank with eight. No cell was tested for whether bonds still join the silica to the hafnia.", "check_against_measurements": "At this dose the method failed its check. With La, Al and Y, mean shifts from the blank were 0.165 V off, where predicting no shift gives 0.166, though the three came out in the measured order. From the stack with no layer, which wasn't the check's zero, they were 0.05 V off. The measured values were interpolated or scaled from other doses, and the other elements and quantities are unchecked at this one. Measured with Al alone, in other stacks: +40 mV for each 10¹⁴/cm² (Suarez-Segovia et al., IEEE Electron Device Letters), and +0.12 V for 0.56 nm of its oxide (Zheng et al., IEEE Transactions on Electron Devices, 2022). No measured shift was compared for Ca.", "limits": "There is no silicon channel, gate metal or fixed charge, and the layer was put at the interface by hand. The potentials have no explicit long-range electrostatics. PET-MAD's energies favour large dipoles more than r²SCAN's do, so it probably exaggerates differences between layers. The slab's free faces can set its gap. The melt's height is fixed by an assumed volume for each oxide, which the added thickness mostly repeats.", "note": "This is one small glass. Its step scatters from glass to glass by 0.6 to 1.2 V, depending on the layer, so only the mean of many is a prediction. A state's shares are as the DFT code divides it among the atoms, and another division would give other shares.", "zero_of_the_shifts": "The blank only adds HfO₂ to HfO₂, which should shift nothing, yet its vacuum step lies 0.21 ± 0.05 V from that of the stack with no layer, for an unknown cause. So the zero of these shifts is unsure by about that much, and those from the blank were mostly more negative than the measured ones.", "threshold_shift_of_all_cells_V": {"mean": -0.305, "standard_error": 0.076, "cells": 128, "mean_from_the_stack_with_no_layer": -0.091}, "r2SCAN": {"vacuum_step_hafnia_less_silica_eV": -0.532, "slab_gap_eV": 4.058, "highest_filled_state_shares": {"Si": 0.0, "O": 0.96, "Hf": 0.04, "Al": 0.0, "Ca": 0.0}, "lowest_empty_state_shares": {"Si": 0.02, "O": 0.45, "Hf": 0.51, "Al": 0.01, "Ca": 0.01}, "threshold_shift_V": -0.4, "largest_force_left_eV_per_angstrom": 0.094, "dopants": {"Al": {"effective_coordination_number": 3.96, "oxygen_bond_angstrom": 1.77, "share_of_its_oxygens_on_Si": 0.71, "share_of_its_oxygens_on_Hf": 0.29}, "Ca": {"effective_coordination_number": 5.51, "oxygen_bond_angstrom": 2.338, "share_of_its_oxygens_on_Si": 0.75, "share_of_its_oxygens_on_Hf": 0.67}}, "Si_O_Si_bridges": 41, "oxygens_on_one_Si": 14, "O_O_bonds": 0}, "structure_from_the_learned_potentials": {"cell_angstrom": [10.5, 10.5, 27.0], "elements": "Si O Si O O Si Si O Si O O O O Si O Si O O O O Si O Si O O Si Si Si O O O O Si O O Si O O O Si O O O Si O Si O O O O O O O Si Si O O O O O O O Si Si Si O Si O O Si O O O Hf O O O Hf Hf O Hf O O O O O O O O O O Hf O O O Hf O O O Hf O O O O O Hf O O O Hf O Hf O Hf Hf O Hf O O O O O Hf Hf O Hf Hf O O O Hf O Hf Hf O O Hf O O O Hf O Hf Hf O O O Al O Ca Ca O Al", "tags": "000011000110111111111010000111101010110101001101010011001110000000001100122111212212122122211111112122112221221221221211122211112212211221222111111111111", "positions_angstrom": [[4.75, 7.036, 8.458], [2.42, 5.132, 5.712], [0.911, 1.338, 5.977], [9.968, 1.146, 5.208], [3.434, 0.81, 14.179], [7.381, 5.709, 9.161], [4.015, 5.354, 6.09], [6.361, 6.863, 8.668], [9.177, 10.267, 5.641], [10.488, 8.424, 9.744], [5.962, 0.048, 14.544], [8.077, 5.046, 7.811], [2.896, 5.563, 15.373], [3.606, 0.945, 10.442], [6.489, 4.728, 10.215], [10.314, 10.059, 14.539], [2.648, 4.991, 10.269], [8.51, 8.151, 12.293], [4.328, 0.93, 8.994], [2.395, 8.52, 8.922], [1.455, 4.685, 9.197], [4.184, 5.686, 7.699], [3.171, 8.476, 10.31], [8.884, 2.545, 7.923], [4.571, 6.675, 5.302], [6.017, 2.934, 6.065], [1.333, 4.062, 6.306], [6.416, 0.844, 11.233], [2.428, 7.512, 11.376], [7.144, 6.042, 12.416], [3.312, 9.93, 10.953], [9.097, 10.41, 7.281], [2.34, 4.686, 14.128], [2.568, 8.235, 5.321], [5.974, 4.012, 12.965], [8.727, 3.839, 6.95], [10.315, 8.439, 14.352], [6.877, 1.04, 9.682], [7.56, 3.459, 5.86], [8.557, 6.617, 11.772], [10.188, 4.301, 6.312], [4.849, 1.498, 11.395], [1.618, 2.688, 5.471], [0.97, 7.788, 8.674], [0.923, 6.142, 8.783], [0.545, 2.145, 10.594], [4.386, 8.223, 7.398], [10.444, 2.101, 12.11], [6.209, 0.022, 7.317], [10.066, 1.062, 9.784], [0.701, 8.116, 7.139], [10.209, 9.089, 5.121], [0.45, 3.642, 9.98], [2.968, 5.963, 11.525], [6.171, 10.5, 5.687], [0.667, 1.459, 7.577], [8.481, 6.357, 10.16], [4.54, 5.758, 11.793], [4.459, 7.588, 9.942], [5.818, 1.536, 5.226], [7.659, 10.104, 5.111], [1.819, 3.884, 7.827], [4.148, 8.184, 5.775], [5.887, 1.155, 8.426], [1.2, 8.951, 5.835], [4.926, 4.071, 5.672], [9.696, 1.158, 8.167], [5.078, 9.391, 5.186], [2.17, 5.643, 12.864], [6.0, 5.094, 11.742], [1.77, 10.483, 5.847], [5.759, 2.565, 7.636], [7.066, 0.497, 18.046], [4.487, 2.285, 21.465], [0.486, 9.288, 19.876], [0.846, 4.022, 14.298], [6.469, 2.868, 15.636], [0.677, 9.404, 17.787], [7.153, 7.534, 20.362], [0.152, 10.407, 16.066], [4.489, 5.783, 21.464], [3.344, 0.535, 21.887], [5.983, 5.735, 15.785], [5.786, 7.533, 21.834], [1.885, 2.217, 16.033], [0.489, 5.787, 19.876], [5.737, 9.287, 19.878], [9.78, 5.757, 12.379], [0.534, 4.034, 21.831], [8.263, 2.284, 20.073], [8.265, 5.785, 20.071], [7.035, 4.454, 14.635], [6.93, 7.261, 18.195], [7.745, 8.532, 15.436], [1.868, 0.513, 18.241], [5.697, 5.532, 17.831], [7.348, 1.755, 12.156], [5.381, 8.74, 16.572], [8.593, 4.035, 21.884], [9.433, 7.341, 15.723], [5.734, 2.286, 19.878], [3.345, 7.536, 21.886], [6.385, 9.852, 11.764], [1.703, 7.748, 18.186], [0.484, 2.284, 19.874], [9.738, 2.284, 21.461], [3.342, 4.035, 21.889], [8.72, 3.338, 13.843], [5.784, 4.034, 21.834], [9.741, 9.284, 21.465], [4.416, 1.142, 17.063], [9.738, 5.784, 21.461], [0.537, 0.536, 21.833], [6.882, 9.039, 13.561], [1.902, 4.035, 20.36], [3.015, 9.286, 20.074], [1.821, 1.874, 14.157], [5.737, 5.784, 19.877], [9.354, 8.507, 17.445], [4.516, 3.646, 17.707], [0.422, 6.231, 16.337], [8.595, 0.537, 21.889], [4.489, 9.285, 21.463], [7.152, 0.535, 20.363], [8.723, 5.619, 14.897], [7.203, 9.042, 17.357], [4.364, 7.216, 15.48], [0.948, 0.134, 13.536], [3.012, 2.286, 20.076], [3.016, 5.784, 20.074], [2.816, 2.317, 17.72], [5.785, 0.536, 21.836], [1.901, 0.534, 20.359], [2.007, 5.895, 17.393], [1.9, 4.076, 18.205], [8.264, 9.285, 20.08], [1.904, 7.535, 20.36], [2.161, 1.705, 10.614], [8.595, 7.532, 21.888], [0.536, 7.536, 21.832], [7.151, 4.035, 20.36], [7.053, 4.021, 18.186], [4.299, 10.223, 15.632], [6.104, 2.314, 17.586], [5.374, 7.851, 13.884], [3.195, 3.373, 13.716], [3.983, 6.493, 17.433], [8.874, 1.818, 12.976], [3.035, 8.677, 15.516], [5.192, 2.052, 13.665], [10.461, 9.198, 11.686], [8.953, 0.232, 13.834], [9.826, 4.717, 13.768]]}, "structure_after_r2SCAN": {"cell_angstrom": [10.5, 10.5, 27.0], "elements": "Si O Si O O Si Si O Si O O O O Si O Si O O O O Si O Si O O Si Si Si O O O O Si O O Si O O O Si O O O Si O Si O O O O O O O Si Si O O O O O O O Si Si Si O Si O O Si O O O Hf O O O Hf Hf O Hf O O O O O O O O O O Hf O O O Hf O O O Hf O O O O O Hf O O O Hf O Hf O Hf Hf O Hf O O O O O Hf Hf O Hf Hf O O O Hf O Hf Hf O O Hf O O O Hf O Hf Hf O O O Al O Ca Ca O Al", "tags": "000011000110111111111010000111101010110101001101010011001110000000001100122111212212122122211111112122112221221221221211122211112212211221222111111111111", "positions_angstrom": [[4.75, 7.036, 8.458], [2.42, 5.132, 5.712], [0.911, 1.338, 5.977], [9.968, 1.146, 5.208], [3.452, 0.584, 14.038], [7.366, 5.687, 9.145], [4.015, 5.354, 6.09], [6.361, 6.863, 8.668], [9.177, 10.267, 5.641], [10.578, 8.39, 9.833], [5.988, -0.125, 14.495], [8.077, 5.046, 7.811], [2.987, 5.306, 15.283], [3.639, 0.898, 10.434], [6.483, 4.663, 10.155], [10.326, 9.89, 14.515], [2.712, 4.98, 10.204], [8.515, 8.007, 12.314], [4.336, 0.903, 8.977], [2.43, 8.449, 8.904], [1.46, 4.674, 9.2], [4.184, 5.686, 7.699], [3.185, 8.438, 10.3], [8.884, 2.545, 7.923], [4.571, 6.675, 5.302], [6.017, 2.934, 6.065], [1.333, 4.062, 6.306], [6.461, 0.709, 11.198], [2.488, 7.445, 11.393], [7.213, 5.807, 12.427], [3.312, 9.885, 10.938], [9.097, 10.41, 7.281], [2.377, 4.484, 14.029], [2.568, 8.235, 5.321], [5.954, 3.824, 12.872], [8.727, 3.839, 6.95], [10.32, 8.258, 14.333], [6.898, 1.001, 9.654], [7.56, 3.459, 5.86], [8.562, 6.497, 11.77], [10.188, 4.301, 6.312], [4.905, 1.389, 11.377], [1.618, 2.688, 5.471], [0.97, 7.788, 8.674], [0.916, 6.127, 8.779], [0.593, 2.088, 10.597], [4.386, 8.223, 7.398], [10.561, 1.991, 12.14], [6.209, 0.022, 7.317], [10.069, 1.095, 9.767], [0.701, 8.116, 7.139], [10.209, 9.089, 5.121], [0.509, 3.618, 10.03], [3.044, 5.883, 11.498], [6.171, 10.5, 5.687], [0.667, 1.459, 7.577], [8.473, 6.288, 10.162], [4.61, 5.699, 11.771], [4.484, 7.568, 9.952], [5.818, 1.536, 5.226], [7.659, 10.104, 5.111], [1.819, 3.884, 7.827], [4.148, 8.184, 5.775], [5.887, 1.155, 8.426], [1.2, 8.951, 5.835], [4.926, 4.071, 5.672], [9.696, 1.158, 8.167], [5.078, 9.391, 5.186], [2.225, 5.518, 12.814], [6.023, 4.943, 11.702], [1.77, 10.483, 5.847], [5.759, 2.565, 7.636], [7.127, 0.263, 17.949], [4.578, 2.012, 21.346], [0.578, 9.016, 19.758], [0.88, 3.868, 14.216], [6.535, 2.68, 15.522], [0.779, 9.131, 17.688], [7.244, 7.262, 20.243], [0.22, 10.207, 16.027], [4.58, 5.511, 21.345], [3.435, 0.263, 21.768], [6.037, 5.54, 15.68], [5.877, 7.261, 21.716], [1.948, 1.985, 15.878], [0.58, 5.514, 19.758], [5.828, 9.015, 19.759], [9.863, 5.725, 12.362], [0.625, 3.762, 21.712], [8.354, 2.012, 19.954], [8.356, 5.513, 19.952], [7.083, 4.27, 14.521], [7.007, 6.993, 18.069], [7.781, 8.343, 15.367], [1.975, 0.237, 18.117], [5.759, 5.263, 17.724], [7.42, 1.571, 12.132], [5.404, 8.538, 16.488], [8.684, 3.762, 21.766], [9.456, 7.127, 15.701], [5.825, 2.014, 19.759], [3.436, 7.263, 21.767], [6.391, 9.707, 11.691], [1.798, 7.477, 18.098], [0.575, 2.011, 19.755], [9.829, 2.011, 21.342], [3.433, 3.763, 21.77], [8.758, 3.223, 13.699], [5.875, 3.761, 21.715], [9.832, 9.011, 21.346], [4.474, 0.927, 16.915], [9.829, 5.511, 21.343], [0.628, 0.263, 21.715], [6.91, 8.89, 13.509], [1.993, 3.763, 20.242], [3.106, 9.013, 19.956], [1.841, 1.647, 13.996], [5.828, 5.512, 19.758], [9.415, 8.284, 17.388], [4.587, 3.398, 17.608], [0.535, 6.081, 16.188], [8.686, 0.264, 21.77], [4.58, 9.013, 21.344], [7.243, 0.262, 20.244], [8.761, 5.422, 14.861], [7.225, 8.808, 17.292], [4.42, 7.002, 15.408], [0.96, -0.133, 13.452], [3.103, 2.013, 19.957], [3.107, 5.511, 19.956], [2.856, 2.061, 17.585], [5.876, 0.264, 21.717], [1.992, 0.262, 20.24], [2.078, 5.643, 17.288], [1.969, 3.816, 18.08], [8.355, 9.013, 19.962], [1.994, 7.262, 20.241], [2.213, 1.678, 10.6], [8.686, 7.26, 21.769], [0.627, 7.264, 21.714], [7.242, 3.762, 20.241], [7.126, 3.762, 18.075], [4.301, 9.996, 15.512], [6.174, 2.069, 17.471], [5.412, 7.69, 13.806], [3.198, 3.173, 13.56], [4.049, 6.242, 17.339], [8.946, 1.649, 12.938], [3.048, 8.427, 15.43], [5.215, 1.873, 13.65], [10.837, 8.444, 11.988], [8.985, 0.141, 13.9], [9.874, 4.585, 13.708]]}, "run_times": ["melt and quench of 2 cells with the learned potential PET-MAD, 64 runs (153 atoms): 3,004 to 7,152 s each on 4 vCPUs (AMD EPYC).", "r²SCAN relaxation, 128 runs (153 atoms): 80 to 699 s each on 16 vCPUs (AMD EPYC, Intel Xeon).", "HSE06 single point, 4 runs (153 atoms): 375 to 753 s each on 16 vCPUs (AMD EPYC, Intel Xeon)."]}